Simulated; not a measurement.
{"formula": "C16H13N3O2", "space_group": "P-1", "property": "electric field gradients and quadrupole couplings", "method": {"name": "r²SCAN+rVV10", "program": "dft", "known_error": "In our tests on 74 crystals, 83 quadrupole couplings of various elements lay typically 10% from the measured ones, and within 25% four times in five, though small ones can be far off."}, "notes": ["The gradients are for atoms at rest. Vzz is the tensor's principal value of largest size. A coupling is the size of eQVzz/h, for the isotope's tabulated quadrupole moment Q (Stone, IAEA, INDC(NDS)-0833, 2021). A site's number counts its element's sites in the structure's order.", "Our tests had no ²H, and no ¹⁴N in a molecule. Where water or a CH₃, NH₃ or NH₄ group turns, a measured coupling is an average, and can be far smaller."], "caution": "The crystal's structure or ground state is in some doubt; see the notes after the results.", "structure": {"cell": {"a": 7.757, "b": 9.697, "c": 9.813, "alpha": 119.21, "beta": 94.82, "gamma": 91.56}, "sites": [["C", "2i", 0.0368, 0.2191, 0.2191], ["C", "2i", 0.0576, 0.8086, 0.2781], ["C", "2i", 0.0805, 0.7575, 0.896], ["C", "2i", 0.1021, 0.7296, 0.1241], ["C", "2i", 0.1249, 0.768, 0.3879], ["C", "2i", 0.2143, 0.6063, 0.0812], ["C", "2i", 0.234, 0.6449, 0.3446], ["C", "2i", 0.2536, 0.5189, 0.9143], ["C", "2i", 0.2656, 0.7315, 0.8663], ["C", "2i", 0.2794, 0.5656, 0.1921], ["C", "2i", 0.325, 0.9883, 0.8653], ["C", "2i", 0.3557, 0.8296, 0.8123], ["C", "2i", 0.4099, 0.075, 0.809], ["C", "2i", 0.4486, 0.1535, 0.3557], ["C", "2i", 0.4718, 0.7584, 0.7014], ["C", "2i", 0.4764, -0.0047, 0.3036], ["H", "2i", -0.0223, 0.9027, 0.8021], ["H", "2i", -0.0082, 0.7026, 0.6608], ["H", "2i", 0.0337, 0.1009, 0.6914], ["H", "2i", 0.0888, 0.83, 0.5064], ["H", "2i", 0.1707, 0.2459, 0.2088], ["H", "2i", 0.1333, 0.4688, 0.8341], ["H", "2i", 0.2347, 0.046, 0.9512], ["H", "2i", 0.281, 0.6082, 0.4282], ["H", "2i", 0.333, 0.4214, 0.8959], ["H", "2i", 0.3652, 0.4701, 0.1579], ["H", "2i", 0.386, 0.1981, 0.8527], ["H", "2i", 0.4118, 0.931, 0.3515], ["H", "2i", 0.4938, 0.6348, 0.6569], ["O", "2i", 0.2748, 0.1567, 0.5367], ["O", "2i", 0.314, 0.3729, 0.5257], ["N", "2i", 0.0159, 0.7638, 0.0153], ["N", "2i", 0.3377, 0.2333, 0.4813], ["N", "2i", 0.3499, 0.6262, 0.879]], "relaxed_in": "r²SCAN+rVV10", "starting_structure": "a measured one from the Crystallography Open Database"}, "values": {"sites": {"C1": {"Vzz_1e21_V_per_m2": 0.76, "asymmetry": 0.67}, "C2": {"Vzz_1e21_V_per_m2": 2.73, "asymmetry": 0.23}, "C3": {"Vzz_1e21_V_per_m2": 3.19, "asymmetry": 0.26}, "C4": {"Vzz_1e21_V_per_m2": -2.5, "asymmetry": 0.61}, "C5": {"Vzz_1e21_V_per_m2": 2.93, "asymmetry": 0.14}, "C6": {"Vzz_1e21_V_per_m2": 2.53, "asymmetry": 0.47}, "C7": {"Vzz_1e21_V_per_m2": 2.93, "asymmetry": 0.13}, "C8": {"Vzz_1e21_V_per_m2": 2.17, "asymmetry": 0.55}, "C9": {"Vzz_1e21_V_per_m2": 2.56, "asymmetry": 0.28}, "C10": {"Vzz_1e21_V_per_m2": 3.1, "asymmetry": 0.11}, "C11": {"Vzz_1e21_V_per_m2": 3.51, "asymmetry": 0.09}, "C12": {"Vzz_1e21_V_per_m2": 2.53, "asymmetry": 0.35}, "C13": {"Vzz_1e21_V_per_m2": 3.18, "asymmetry": 0.07}, "C14": {"Vzz_1e21_V_per_m2": -3.07, "asymmetry": 0.68}, "C15": {"Vzz_1e21_V_per_m2": 3.31, "asymmetry": 0.21}, "C16": {"Vzz_1e21_V_per_m2": 3.48, "asymmetry": 0.26}, "H1": {"Vzz_1e21_V_per_m2": 2.73, "asymmetry": 0.03, "isotope": "2H", "quadrupole_coupling_size_MHz": 0.189, "highest_NQR_line_MHz": 0.143}, "H2": {"Vzz_1e21_V_per_m2": 2.77, "asymmetry": 0.04, "isotope": "2H", "quadrupole_coupling_size_MHz": 0.191, "highest_NQR_line_MHz": 0.145}, "H3": {"Vzz_1e21_V_per_m2": 2.91, "asymmetry": 0.06, "isotope": "2H", "quadrupole_coupling_size_MHz": 0.201, "highest_NQR_line_MHz": 0.154}, "H4": {"Vzz_1e21_V_per_m2": 2.92, "asymmetry": 0.06, "isotope": "2H", "quadrupole_coupling_size_MHz": 0.202, "highest_NQR_line_MHz": 0.155}, "H5": {"Vzz_1e21_V_per_m2": 2.81, "asymmetry": 0.03, "isotope": "2H", "quadrupole_coupling_size_MHz": 0.194, "highest_NQR_line_MHz": 0.147}, "H6": {"Vzz_1e21_V_per_m2": 2.6, "asymmetry": 0.05, "isotope": "2H", "quadrupole_coupling_size_MHz": 0.18, "highest_NQR_line_MHz": 0.137}, "H7": {"Vzz_1e21_V_per_m2": 2.82, "asymmetry": 0.05, "isotope": "2H", "quadrupole_coupling_size_MHz": 0.195, "highest_NQR_line_MHz": 0.149}, "H8": {"Vzz_1e21_V_per_m2": 2.88, "asymmetry": 0.06, "isotope": "2H", "quadrupole_coupling_size_MHz": 0.199, "highest_NQR_line_MHz": 0.152}, "H9": {"Vzz_1e21_V_per_m2": 2.79, "asymmetry": 0.05, "isotope": "2H", "quadrupole_coupling_size_MHz": 0.193, "highest_NQR_line_MHz": 0.147}, "H10": {"Vzz_1e21_V_per_m2": 2.7, "asymmetry": 0.08, "isotope": "2H", "quadrupole_coupling_size_MHz": 0.186, "highest_NQR_line_MHz": 0.144}, "H11": {"Vzz_1e21_V_per_m2": 2.94, "asymmetry": 0.06, "isotope": "2H", "quadrupole_coupling_size_MHz": 0.203, "highest_NQR_line_MHz": 0.155}, "H12": {"Vzz_1e21_V_per_m2": 2.84, "asymmetry": 0.04, "isotope": "2H", "quadrupole_coupling_size_MHz": 0.196, "highest_NQR_line_MHz": 0.149}, "H13": {"Vzz_1e21_V_per_m2": 2.83, "asymmetry": 0.03, "isotope": "2H", "quadrupole_coupling_size_MHz": 0.196, "highest_NQR_line_MHz": 0.148}, "O1": {"Vzz_1e21_V_per_m2": -22.6, "asymmetry": 0.62, "isotope": "17O", "quadrupole_coupling_size_MHz": 14.0, "highest_NQR_line_MHz": 3.95}, "O2": {"Vzz_1e21_V_per_m2": -22.2, "asymmetry": 0.67, "isotope": "17O", "quadrupole_coupling_size_MHz": 13.8, "highest_NQR_line_MHz": 3.84}, "N1": {"Vzz_1e21_V_per_m2": -9.33, "asymmetry": 0.27, "Vzz_axis": "at 59° to its shortest bond (to C)", "isotope": "14N", "quadrupole_coupling_size_MHz": 4.61, "highest_NQR_line_MHz": 3.77}, "N2": {"Vzz_1e21_V_per_m2": -2.43, "asymmetry": 0.03, "Vzz_axis": "at 61° to its shortest bond (to O)", "isotope": "14N", "quadrupole_coupling_size_MHz": 1.2, "highest_NQR_line_MHz": 0.909}, "N3": {"Vzz_1e21_V_per_m2": -9.5, "asymmetry": 0.31, "Vzz_axis": "at 54° to its shortest bond (to C)", "isotope": "14N", "quadrupole_coupling_size_MHz": 4.69, "highest_NQR_line_MHz": 3.89}}}, "ground_state": {"method": "r²SCAN+rVV10", "program": "dft", "energy_above_hull_meV_per_atom": 323, "magnetic_order": "none"}, "notes_on_the_results": {"notes": ["By Löwdin's projections, N1's p orbital along the axis of Vzz holds 1.60 electrons, and the two across it 1.15 each on average; N2's p orbital along the axis of Vzz holds 1.13 electrons, and the two across it 1.06 each on average; N3's p orbital along the axis of Vzz holds 1.59 electrons, and the two across it 1.12 each on average. These counts move charge from anions to cations, so they compare only between sites with like neighbours, and to about 0.03 electron. In our tests such counts followed large changes of a gradient, but not always those of about 10%.", "The remaining notes are on the crystal's structure and ground state.", "Its volume ends 8% smaller than in the measured structure from which it began. The calculation leaves out thermal and zero-point expansion.", "In our tests on crystals of molecules, so narrow a gap in r²SCAN+rVV10 was typically 25 to 40% narrower than HSE06's, which may itself be too narrow."]}, "run_times": {"this_property": ["r²SCAN+rVV10 single point with electric field gradients (68 atoms, 64 k-points): 19 s on 16 vCPUs (AMD EPYC).", "r²SCAN+rVV10 single point (68 atoms, 64 k-points): 36 s on 16 vCPUs (AMD EPYC).", "Together these used 15 vCPU-minutes."]}}